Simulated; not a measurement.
{"formula": "Cs3KZn2Cl8", "space_group": "P-3m1", "property": "orbital make-up of the electronic states", "method": {"name": "r²SCAN+rVV10, with Löwdin's projections of the states", "program": "our DFT code", "known_error": "In our tests on 61 crystals, our DFT code and VASP agreed within 0.05 eV on a centre and 1 point on a share nine times in ten, but another choice of orbitals often changes a share by 10 to 60% of itself, and typically moves a centre by 0.1 eV, or by 0.3 for an early metal's d and 0.7 for a metal's p."}, "notes": ["Our DFT code projects the states on free atoms' orbitals, made orthogonal by Löwdin's method, and our own script averages over energy, so counts and shares are approximate.", "A shell's centre is the mean energy of the middle 80% of its filled states, over all its element's atoms, and its marks are the means around their 10% and 90% points. Its count includes its share of the bonds, so a formally empty shell has one too.", "In our tests against measurement (in arXiv:1505.05245 and arXiv:2007.11150), r²SCAN put the d states of Zn and Cd 1.6 to 3.2 eV too high.", "Energies are from the valence-band top, and states are counted down to −17 eV. A shell may have gaps between its marks, so its centre is a mean and needn't be a level. Weight in a distant band can pull a mark far out, and the centre too.", "The shares of the highest filled and the lowest empty state are means over any states that are degenerate with them. Those within 0.3 eV can differ, since a flatter band nearby can outweigh that state.", "The empty d shell of Cs isn't projected on, so the other atoms' shares take in part of that weight.", "These states are calculated without spin–orbit coupling, which would split Cs 5p.", "The remaining notes are on the crystal's structure and ground state.", "The gap of a halide in r²SCAN+rVV10 is typically 25 to 35% too narrow, by our tests."], "caution": "Some of these results are doubtful; see the notes after them.", "values": {"filled_shells": {"Cs 5p": {"electrons_per_atom": 6.0, "centre_eV": -6.09, "lower_mark_eV": -6.3, "upper_mark_eV": -5.8}, "K 3p": {"electrons_per_atom": 6.0, "centre_eV": -11.22, "lower_mark_eV": -11.4, "upper_mark_eV": -11.2}, "Zn 3d": {"electrons_per_atom": 10.0, "centre_eV": -4.61, "lower_mark_eV": -4.7, "upper_mark_eV": -3.2}, "Cl 3p": {"electrons_per_atom": 5.7, "centre_eV": -1.01, "lower_mark_eV": -2.9, "upper_mark_eV": -0.2}}, "shares_within_0.3_eV_of_the_valence_band_top_percent": {"Cl 3p": 94, "Zn 3d": 5, "the rest": 1}, "shares_within_0.3_eV_of_the_conduction_band_bottom_percent": {"Cl 3p": 6, "the rest": 94}, "shares_of_the_highest_filled_state_percent": {"Cl 3p": 94, "Zn 3d": 5, "the rest": 1}, "shares_of_the_lowest_empty_state_percent": {"Cl 3p": 4, "the rest": 96}}, "structure": {"cell": {"a": 7.4, "c": 9.597}, "sites": [["Cs", "1a", 0, 0, 0], ["Cs", "2d", "1/3", "2/3", 0.3731], ["K", "1b", 0, 0, 0.5], ["Zn", "2d", "1/3", "2/3", 0.8012], ["Cl", "2d", "1/3", "2/3", 0.0301], ["Cl", "6i", 0.1725, 0.8275, 0.7004]], "relaxed_in": "r²SCAN+rVV10", "starting_structure": "a calculated one from the Alexandria database"}, "ground_state": {"method": "r²SCAN+rVV10", "program": "our DFT code", "energy_above_hull_meV_per_atom": 33, "magnetic_order": "none"}, "notes_on_the_results": {"notes": ["The highest energy at which Cs 5p holds most of the states is −5.86 eV, and the next band begins 1.05 eV above that. The highest energy at which K 3p holds most of the states is −11.16 eV, and the next band begins 4.85 eV above that.", "The rest of the states lies in shells that aren't named, such as most elements' outer s, or in no orbital, as between the atoms. At the conduction-band bottom it is so large that the named shells are a poor description. Most metals' empty p shells aren't projected on, so their neighbours' counts and shares take in part of that weight."]}, "run_times": {"this_property": ["Our DFT code, r²SCAN+rVV10 single point with density of states (14 atoms, 48 k-points, 486-point k-mesh for the density of states): 19 s on 16 vCPUs (Intel Xeon)."]}}